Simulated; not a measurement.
{"formula": "CsRbPdF4", "space_group": "Pmmm", "property": "orbital make-up of the electronic states", "method": {"name": "r²SCAN, with Löwdin's projections of the states", "program": "our DFT code", "known_error": "In our tests on 61 crystals, our DFT code and VASP agreed within 0.05 eV on a centre and 1 point on a share nine times in ten, but another choice of orbitals often changes a share by 10 to 60% of itself, and typically moves a centre by 0.1 eV, or by 0.3 for an early metal's d and 0.7 for a metal's p."}, "notes": ["Our DFT code projects the states on free atoms' orbitals, made orthogonal by Löwdin's method, and our own script averages over energy, so counts and shares are approximate.", "A shell's centre is the mean energy of the middle 80% of its filled states, over all its element's atoms, and its marks are the means around their 10% and 90% points. Its count includes its share of the bonds, so a formally empty shell has one too.", "What a shell has below the lowest energy that is counted, as in the 2s bands of N, O and F, is left out, so its count can be short.", "Energies are from the valence-band top, and states are counted down to −12 eV, or −17 for Cs 5p and Rb 4p. A shell may have gaps between its marks, so its centre is a mean and needn't be a level. Weight in a distant band can pull a mark far out, and the centre too.", "The shares of the highest filled and the lowest empty state are means over any states that are degenerate with them. Those within 0.3 eV can differ, since a flatter band nearby can outweigh that state.", "The rest of the states lies in shells that aren't named, such as most elements' outer s, or in no orbital, as between the atoms. Most metals' empty p shells aren't projected on, so their neighbours' counts and shares take in part of that weight.", "The empty d shell of Cs isn't projected on, so the other atoms' shares take in part of that weight.", "These states are calculated without spin–orbit coupling, which would split Cs 5p and Rb 4p.", "The remaining notes are on the crystal's structure and ground state.", "In our tests on compounds of Rh, Ir, Pd, Pt or Au with oxygen or a halogen, the gap in r²SCAN was typically 30 to 50% narrower than HSE06's, which may itself be too wide."], "values": {"filled_shells": {"Cs 5p": {"electrons_per_atom": 6.0, "centre_eV": -6.9, "lower_mark_eV": -7.3, "upper_mark_eV": -5.5}, "Rb 4p": {"electrons_per_atom": 6.0, "centre_eV": -9.26, "lower_mark_eV": -9.4, "upper_mark_eV": -9.0}, "Pd 4d": {"electrons_per_atom": 8.4, "centre_eV": -1.5, "lower_mark_eV": -5.2, "upper_mark_eV": -0.3}, "F 2p": {"electrons_per_atom": 5.7, "centre_eV": -3.68, "lower_mark_eV": -5.3, "upper_mark_eV": -2.0}}, "shares_within_0.3_eV_of_the_valence_band_top_percent": {"Pd 4d": 81, "F 2p": 9, "the rest": 10}, "shares_within_0.3_eV_of_the_conduction_band_bottom_percent": {"Pd 4d": 60, "F 2p": 35, "the rest": 5}, "shares_of_the_highest_filled_state_percent": {"Pd 4d": 81, "F 2p": 9, "the rest": 9}, "shares_of_the_lowest_empty_state_percent": {"Pd 4d": 62, "F 2p": 33, "the rest": 6}}, "structure": {"cell": {"a": 3.821, "b": 6.249, "c": 6.649}, "sites": [["Cs", "1a", 0, 0, 0], ["Rb", "1g", 0, 0.5, 0.5], ["Pd", "1d", 0.5, 0, 0.5], ["F", "4v", 0.5, 0.2252, 0.2924]], "relaxed_in": "r²SCAN", "starting_structure": "a calculated one from the Open Quantum Materials Database"}, "ground_state": {"method": "r²SCAN", "program": "our DFT code", "energy_above_hull_meV_per_atom": 2, "magnetic_order": "none"}, "notes_on_the_results": {"notes": ["The highest energy at which Cs 5p holds most of the states is −6.23 eV, and the next band begins 0.50 eV above that. The highest energy at which Rb 4p holds most of the states is −8.93 eV, and the next band begins 1.20 eV above that."]}, "run_times": {"this_property": ["Our DFT code, r²SCAN single point with density of states (7 atoms, 112 k-points, 1,215-point k-mesh for the density of states): 18 s on 16 vCPUs (Intel Xeon)."]}}